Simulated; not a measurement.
{"subject": "InAs with Cd on 1.56% of the In sites (2.8×10²⁰ cm⁻³)", "series": ["Dopants on 1.56% of the In sites of InAs (2.8×10²⁰ cm⁻³)", "Cd on In in InAs"], "host": {"name": "InAs", "space_group": "F-43m", "conventional_vectors_ang": {"a": [6.082, 0.0, 0.0], "b": [0.0, 6.082, 0.0], "c": [0.0, 0.0, 6.082]}, "about": "Its lattice was relaxed beforehand in our DFT code, with r²SCAN+rVV10.", "conduction_edge_at": "Γ", "valence_edge_at": "Γ"}, "cell": {"about": "One neutral dopant in a periodic cell with the undoped lattice, so the dopants form an ordered array, all of them substitutional, with no pairs, clusters or compensating defects. It doesn't show whether so much can be dissolved, or how much of it would be active in a real sample. In particular, one neutral dopant can't form a negative DX centre by taking another's electron.", "formula": "In63As64Cd", "nearest_dopants_apart_ang": 17.2, "vectors_ang": [[0.0, 12.165, 12.165], [12.165, 0.0, 12.165], [12.165, 12.165, 0.0]]}, "structure": {"method": "r²SCAN in VASP 6.6.1 (our patched build), on a k-mesh of 3×3×3, through Γ, with our own optimiser. PBEsol first relaxed 6 starts with no symmetry in a cell of 64 atoms: the dopant on its site, with its neighbours moved out or in, with a bond broken in either of two ways, and shaken. r²SCAN then relaxed the lowest few there, each with the symmetry that it nearly had, and the best once more with no symmetry and a bond stretched. The lowest, and up to three others that might be lower at this concentration, were then relaxed in this cell. A form with less symmetry is taken only if it's lower by about 0.03 eV. In r²SCAN, a dopant whose valence differs from the replaced atom's began with a moment, and unless one is given lost it, or was lower without it. A hybrid's own relaxation, which wasn't run, might trap a carrier that this leaves free.", "site": "In site, beside 4 As", "point_group": "-43m", "keeps_the_site's_symmetry": true, "dopant's_move_ang": 0.0, "bonds_ang": ["As 2.620", "As 2.620", "As 2.620", "As 2.620"], "the_replaced_atom's_bonds_ang": ["As 2.634", "As 2.634", "As 2.634", "As 2.634"], "atoms_near_the_dopant_ang": ["Cd 0.000 0.000 0.000", "As 1.513 -1.513 -1.513", "As -1.513 1.513 -1.513", "As -1.513 -1.513 1.513", "As 1.513 1.513 1.513"]}, "lattice_strain": {"method": "r²SCAN in VASP 6.6.1 (our patched build): the doped cell's stress, less the undoped cell's and corrected for the plane waves' cutoff and the forces left on its atoms, over the host's stiffness. This is the strain that would free the cell, to first order, averaged over the dopant's orientations. It includes the free carriers' own effect. The bands below are at the undoped lattice, and the gap's further change is the undoped host's under this strain, in r²SCAN.", "known_error": "Against measured lattices, for 17 dopants in Si, Ge, diamond, GaAs, GaSb and two oxides, the median error in the strain over the dopants' density was 0.25 Å³, or 9%, with every sign right, which passed our check. In those oxides, Nb's in SrTiO₃ was 1% too large, and Sn's in In₂O₃ 37% too small. It has no layered host.", "mean_linear_strain_percent": -0.017, "linear_strain_over_the_dopants'_density_ang3": -0.62, "gap's_further_change_eV": 0.003}, "bands": {"method": "Each method is a self-consistent run in VASP 6.6.1 (our patched build) on the structure above, with a Gaussian smearing of 0.08 eV and no spin–orbit coupling. Our own script unfolds its orbitals by projecting them on the host's Bloch states. A doped cell's band edge is where most of the weight of the host's edge state has gone, so the dopant's own states may lie in the gap beyond it. Where the dopant splits degenerate states, an edge or valley is the mean of those that fold onto one k-point of the cell. Changes are from the same cell with no dopant, and an edge's own shift is against the mean potential at the cores of the host's atoms beyond the dopant's neighbours. A share on an atom is that of the weight within all the atoms' spheres. Carriers count as free where over half of their orbital (or 35%, if that gives a whole number of them) lies on the host's few states nearest the edge, or nearly all on its nearest dozen, and the edge itself holds some. Two filled orbitals that share one such state evenly count as one. The plane waves reach 330 eV, with the PAW files As_GW, Cd_GW and In_d_GW. The undoped host's Fermi surface for that many carriers comes from fine k-meshes of its primitive cell, in the same method, at 0 K, and gives the rigid bands' values. The unfolded band's shift and slope at 4 pairs of k-points then give the values with the dopant, and those with the same carriers in a uniform background in its place. Those points lie away from the array's Bragg planes, on HSE06's surface for the nearest of 0.5, 1, 2 or 3 carriers in the cell. An ordered array also slows an orbital just by mixing in the host's states that it folds nearby, as a random alloy wouldn't. So the slope is divided by that which the same mixture of up to 14 of the nearest would have in the rigid bands. The Fermi level and the edges keep the array's repulsion between those states, except among nearly level ones, whose mean is taken. The optical mass is ne²/ε₀ωp², with ωp unscreened, so a measured plasma edge lies lower by about √ε∞. It has no enhancement by phonons. None of these functionals has the carriers' dynamical screening, which narrows a real doped crystal's gap, and only the hybrid has part of their exchange. The absorption edge is the lowest vertical transition that the carriers don't block, whether or not it's allowed, with no excitons or band tails. The band that holds no carriers is taken to shift as its edge does. The array folds host states near the valence edge onto each other, and the dopant's self-consistent potential mixes them. The scattering potential is the root-mean-square matrix element between those that first become nearly level, about 0.17 eV from the edge and 0.45 Å⁻¹ apart, times the cell's volume. Where a second band is nearly level at the same wavevector, the mean includes the element with it too, which may be zero by symmetry. In the Born approximation the rate of scattering between them goes as its square. It isn't a mobility, and says nothing of scattering between other states. It's left out where the dopant mixes them strongly with further levels.", "known_error": "The masses missed our check against measured plasma energies: for 10 pairs of host and dopant, HSE06's median error was 32%, and the meta-GGAs' 19 to 34%. In HSE06, Mo in In₂O₃ got no mass, and counts as a miss. P in Ge was within 1%, Sn in In₂O₃ about 10% too light, C in GaAs 45% too heavy, and Nb in SrTiO₃ 65% too light. Two labs' masses for Al in ZnO themselves differ by a factor of 1.8. The rise of the absorption edge, or of the Fermi level over the valence edge, missed our check: for 10 donors in oxides and GaN, HSE06's was always above the measured one, by a median of 0.24 eV, or 82%, and the meta-GGAs' by 0.23 to 0.29 eV. It had the right order in 39 of the 41 pairs of one lab's samples that differ by over 0.05 eV. The gap's narrowing by carriers missed our check: for Si in β-Ga₂O₃ and Zn in GaAs, HSE06 gave only about 12% of that inferred from measurements, and the meta-GGAs about 5%. In our tests on F in ZnO and Al in Si, a cutoff of 620 eV with finer grids moved the meta-GGAs' change of gap, Fermi level and mass by at most 1%. For Al in 54 atoms of Si, a finer k-mesh moved HSE06's by 3%, 1% and under 1%. The array's shape matters. For 147 dopants in two shapes of cell, scaled to one concentration, r²SCAN's change of gap differed by a median of 0.012 eV (28% of it), and for one in ten by over 0.04 eV, or more than its own size. Between two shapes of cell, for 120 donors and acceptors in r²SCAN, the dopant's effect on the Fermi level differed by a median of 0.006 eV (2% of its depth), and for one in ten by over 0.04 eV (9%). Its effect on the mass differed by under 4% of the mass for nine in ten. ", "r²SCAN, a meta-GGA": {"k_mesh": "3×3×3, through Γ", "spin": "It was run without spin.", "outcome": "Each dopant gives 1 free hole to the host's valence band, or 2.8×10²⁰ cm⁻³.", "gap_change_eV": -0.009, "conduction_edge": {"shift_eV": 0.035, "weight_kept_percent": 99, "on_the_dopant_percent": 0.5}, "valence_edge": {"shift_eV": 0.044, "weight_kept_percent": 97, "on_the_dopant_percent": 1.4}, "free_holes": {"with_the_dopant": {"fermi_level_below_the_valence_edge_eV": 0.113, "fermi_level_below_the_conduction_edge_eV": 0.232, "absorption_edge's_rise_eV": 0.214, "optical_mass_in_electron_masses": 0.467, "unscreened_plasma_energy_eV": 0.906}, "undoped_in_a_uniform_background": {"gap_change_eV": 0.005, "fermi_level_below_the_valence_edge_eV": 0.115, "absorption_edge's_rise_eV": 0.23, "optical_mass_in_electron_masses": 0.457, "unscreened_plasma_energy_eV": 0.916}, "undoped_with_rigid_bands": {"fermi_level_below_the_valence_edge_eV": 0.115, "absorption_edge's_rise_eV": 0.225, "optical_mass_in_electron_masses": 0.455, "unscreened_plasma_energy_eV": 0.917, "states_at_the_fermi_level_per_eV_cm3": 3.7e+21}, "rigid_bands'_change_with_spin_orbit_coupling": {"fermi_level's_depth_eV": 0.083, "optical_mass_percent": 22}}, "band_at_the_fermi_surface": {"slope_over_the_undoped_band's": 0.98, "at_each_pair_of_k_points": [0.98, 0.97, 0.97, 0.98], "with_only_the_seven_nearest_put_down_to_the_array": 0.97, "with_the_array's_own_slowing": 0.95, "weight_kept_percent": 95, "on_the_dopant_percent": 1.6, "mostly_in_its_shell": "d", "on_the_replaced_atom_when_undoped_percent": 0.4}, "scattering_potential_for_holes_eV_ang3": 52.0}, "TASK, a meta-GGA made for band gaps": {"k_mesh": "3×3×3, through Γ", "spin": "It was run without spin.", "outcome": "Each dopant gives 1 free hole to the host's valence band, or 2.8×10²⁰ cm⁻³.", "gap_change_eV": -0.011, "conduction_edge": {"shift_eV": 0.037, "weight_kept_percent": 99, "on_the_dopant_percent": 0.6}, "valence_edge": {"shift_eV": 0.048, "weight_kept_percent": 96, "on_the_dopant_percent": 1.5}, "free_holes": {"with_the_dopant": {"fermi_level_below_the_valence_edge_eV": 0.116, "fermi_level_below_the_conduction_edge_eV": 0.76, "absorption_edge's_rise_eV": 0.21, "optical_mass_in_electron_masses": 0.453, "unscreened_plasma_energy_eV": 0.92}, "undoped_in_a_uniform_background": {"gap_change_eV": 0.006, "fermi_level_below_the_valence_edge_eV": 0.119, "absorption_edge's_rise_eV": 0.229, "optical_mass_in_electron_masses": 0.441, "unscreened_plasma_energy_eV": 0.932}, "undoped_with_rigid_bands": {"fermi_level_below_the_valence_edge_eV": 0.119, "absorption_edge's_rise_eV": 0.224, "optical_mass_in_electron_masses": 0.44, "unscreened_plasma_energy_eV": 0.933, "states_at_the_fermi_level_per_eV_cm3": 3.6e+21}}, "band_at_the_fermi_surface": {"slope_over_the_undoped_band's": 0.97, "at_each_pair_of_k_points": [0.97, 0.97, 0.97, 0.97], "with_only_the_seven_nearest_put_down_to_the_array": 0.96, "with_the_array's_own_slowing": 0.94, "weight_kept_percent": 94, "on_the_dopant_percent": 1.7, "mostly_in_its_shell": "d", "on_the_replaced_atom_when_undoped_percent": 0.4}, "scattering_potential_for_holes_eV_ang3": 52.0}, "LAK, a meta-GGA made for gaps and bonding": {"k_mesh": "3×3×3, through Γ", "spin": "It was run without spin.", "outcome": "Each dopant gives 1 free hole to the host's valence band, or 2.8×10²⁰ cm⁻³.", "gap_change_eV": -0.016, "conduction_edge": {"shift_eV": 0.033, "weight_kept_percent": 99, "on_the_dopant_percent": 0.5}, "valence_edge": {"shift_eV": 0.049, "weight_kept_percent": 96, "on_the_dopant_percent": 1.6}, "free_holes": {"with_the_dopant": {"fermi_level_below_the_valence_edge_eV": 0.108, "fermi_level_below_the_conduction_edge_eV": 0.681, "absorption_edge's_rise_eV": 0.191, "optical_mass_in_electron_masses": 0.485, "unscreened_plasma_energy_eV": 0.888}, "undoped_in_a_uniform_background": {"gap_change_eV": 0.002, "fermi_level_below_the_valence_edge_eV": 0.111, "absorption_edge's_rise_eV": 0.213, "optical_mass_in_electron_masses": 0.471, "unscreened_plasma_energy_eV": 0.901}, "undoped_with_rigid_bands": {"fermi_level_below_the_valence_edge_eV": 0.111, "absorption_edge's_rise_eV": 0.211, "optical_mass_in_electron_masses": 0.47, "unscreened_plasma_energy_eV": 0.902, "states_at_the_fermi_level_per_eV_cm3": 3.8e+21}}, "band_at_the_fermi_surface": {"slope_over_the_undoped_band's": 0.97, "at_each_pair_of_k_points": [0.97, 0.97, 0.97, 0.97], "with_only_the_seven_nearest_put_down_to_the_array": 0.96, "with_the_array's_own_slowing": 0.93, "weight_kept_percent": 93, "on_the_dopant_percent": 1.8, "mostly_in_its_shell": "p", "on_the_replaced_atom_when_undoped_percent": 0.4}, "scattering_potential_for_holes_eV_ang3": 52.0}, "no_result": {"HSE06": "It wasn't run in this cell."}}, "run_times": ["PBEsol relaxation of a doped cell in VASP, 6 runs (64 atoms): 191 to 654 s each on 8 vCPUs (AMD EPYC, Intel Xeon).", "r²SCAN relaxation of a doped cell in VASP, 3 runs (64 to 128 atoms): 878 to 3,554 s each on 32 vCPUs (AMD EPYC).", "r²SCAN bands of the doped cell in VASP (128 atoms): 2,883 s on 32 vCPUs (AMD EPYC).", "r²SCAN bands of the undoped cell in VASP (128 atoms): 4,623 s on 32 vCPUs (AMD EPYC).", "r²SCAN bands of the undoped cell with carriers in a uniform background in VASP (128 atoms): 4,139 s on 32 vCPUs (AMD EPYC).", "TASK bands of the doped cell in VASP (128 atoms): 4,485 s on 32 vCPUs (AMD EPYC).", "TASK bands of the undoped cell in VASP (128 atoms): 3,340 s on 32 vCPUs (AMD EPYC).", "TASK bands of the undoped cell with carriers in a uniform background in VASP (128 atoms): 4,563 s on 32 vCPUs (AMD EPYC).", "LAK bands of the doped cell in VASP (128 atoms): 3,632 s on 32 vCPUs (AMD EPYC).", "LAK bands of the undoped cell in VASP (128 atoms): 2,325 s on 32 vCPUs (AMD EPYC).", "LAK bands of the undoped cell with carriers in a uniform background in VASP (128 atoms): 3,383 s on 32 vCPUs (AMD EPYC).", "r²SCAN stress of the doped cell in VASP (128 atoms): 4,163 s on 32 vCPUs (AMD EPYC).", "r²SCAN stress of the undoped cell in VASP (128 atoms): 3,291 s on 32 vCPUs (AMD EPYC)."]}